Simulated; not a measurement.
{"series": "GaN with 16 X on cation sites, in a cell of 48 formula units, as a film at -2% strain", "what_changes": "the element X", "about": "These values are gathered from the members' own records, and the series may have further members that aren't given here. A pair of members is compared in the methods that have both. The methods disagree on it if two put it in opposite orders, each by more than any stated margin, and it's otherwise too close to tell if one is within that margin. Signs are counted likewise. A percentage is null where the mean size is within the margin. Agreement between methods doesn't show that they're right.", "quantities": [{"quantity": "the wurtzite phase's gap, in eV", "methods_and_checks": ["DFT, from structures that the learned potential PET-MAD proposed. Each semilocal functional has its own relaxations, and any other method is a single point on those of r²SCAN+rVV10. A film is a bulk cell, strained from its own composition's stress-free wurtzite phase. The gap counts a defect's level. The nearest checks against measurements follow. The HSE06 gap, against AlScN, AlBN, AlYN and ZnMgO films: 12% off on 13 values (mark 10%); the changes are 39% off; 7 of 8 go the right way. This missed our marks."], "members": [{"member": "Sc", "r²SCAN+rVV10": 3.12, "r²SCAN": 3.13, "PBEsol": 2.67, "LDA": 2.86, "HSE06": 3.96}, {"member": "Y", "r²SCAN+rVV10": 2.3, "r²SCAN": 2.32, "PBEsol": 1.88, "LDA": 2.02, "HSE06": 3.13}, {"member": "Gd", "r²SCAN+rVV10": 2.14, "r²SCAN": 2.16, "PBEsol": 1.72, "LDA": 1.86, "HSE06": 2.94}, {"member": "La", "r²SCAN+rVV10": 1.56, "r²SCAN": 1.57, "PBEsol": 1.17, "LDA": 1.27, "HSE06": 2.35}, {"member": "Lu", "r²SCAN+rVV10": 2.56, "r²SCAN": 2.57, "PBEsol": 2.12, "LDA": 2.31, "HSE06": 3.39}, {"member": "In", "r²SCAN+rVV10": 1.31, "r²SCAN": 1.32, "PBEsol": 0.91, "LDA": 1.08, "HSE06": 2.14}], "agreement": {"margin": 0.03, "all methods": {"on_each_member's_sign": {"agree": 6, "disagree": 0}, "on_each_pair's_order": {"agree": 15, "disagree": 0}}, "r²SCAN against r²SCAN+rVV10": {"on_each_member's_sign": {"agree": 6, "disagree": 0}, "on_each_pair's_order": {"agree": 15, "disagree": 0}, "mean_difference": 0.0133, "mean_absolute_difference_as_percent_of_the_mean_size": 0.6, "mean_absolute_difference_in_changes_between_members_as_percent_of_their_mean_size": 0.7}, "PBEsol against r²SCAN+rVV10": {"on_each_member's_sign": {"agree": 6, "disagree": 0}, "on_each_pair's_order": {"agree": 15, "disagree": 0}, "mean_difference": -0.42, "mean_absolute_difference_as_percent_of_the_mean_size": 19.4, "mean_absolute_difference_in_changes_between_members_as_percent_of_their_mean_size": 3.4}, "LDA against r²SCAN+rVV10": {"on_each_member's_sign": {"agree": 6, "disagree": 0}, "on_each_pair's_order": {"agree": 15, "disagree": 0}, "mean_difference": -0.265, "mean_absolute_difference_as_percent_of_the_mean_size": 12.2, "mean_absolute_difference_in_changes_between_members_as_percent_of_their_mean_size": 3.4}, "HSE06 against r²SCAN+rVV10": {"on_each_member's_sign": {"agree": 6, "disagree": 0}, "on_each_pair's_order": {"agree": 15, "disagree": 0}, "mean_difference": 0.82, "mean_absolute_difference_as_percent_of_the_mean_size": 37.9, "mean_absolute_difference_in_changes_between_members_as_percent_of_their_mean_size": 2.8}}}, {"quantity": "the barrier to uniform reversal by the layered hexagonal structure, in meV per formula unit", "methods_and_checks": ["DFT, from structures that the learned potential PET-MAD proposed. Each semilocal functional has its own relaxations, and any other method is a single point on those of r²SCAN+rVV10. A film is a bulk cell, strained from its own composition's stress-free wurtzite phase. A barrier is its top over the starting state, so it leaves out the larger climb from any lower structure on the way. Barriers have no measured values. The nearest checks against measurements follow, for r²SCAN+rVV10. The steepest slope of a uniform reversal's energy against its polarisation, in stress-free cells, against alloy films' coercive fields: 4.0 times as large on 9 values (mark 50%). This missed our marks. In clamped AlScN it's 6 times. Films switch by nuclei and moving walls. That slope's relative changes, against those of coercive fields: the changes are 39% off; 12 of 14 go the right way. This met our marks."], "members": [{"member": "Sc", "r²SCAN+rVV10": 447.8, "r²SCAN": 444.1, "PBEsol": 425.0, "LDA": 442.7, "HSE06": 450.7}, {"member": "Y", "r²SCAN+rVV10": 404.3, "r²SCAN": 389.9, "PBEsol": 382.1, "LDA": 403.9, "HSE06": 395.0}, {"member": "Gd", "r²SCAN+rVV10": 412.3, "r²SCAN": 393.5, "PBEsol": 388.9, "LDA": 412.6, "HSE06": 399.4}, {"member": "La", "note": "No value, as the reversed state had 1 of its 24 columns turn back."}, {"member": "Lu", "r²SCAN+rVV10": 446.8, "r²SCAN": 434.6, "PBEsol": 424.0, "LDA": 447.4, "HSE06": 447.0}, {"member": "In", "r²SCAN+rVV10": 610.9, "r²SCAN": 586.9, "PBEsol": 578.4, "LDA": 613.7, "HSE06": 596.4}], "agreement": {"margin": 2.0, "all methods": {"on_each_member's_sign": {"agree": 5, "disagree": 0}, "on_each_pair's_order": {"agree": 9, "disagree": 1}}, "r²SCAN against r²SCAN+rVV10": {"on_each_member's_sign": {"agree": 5, "disagree": 0}, "on_each_pair's_order": {"agree": 9, "disagree": 0, "too_close_to_tell": 1}, "mean_difference": -14.6, "mean_absolute_difference_as_percent_of_the_mean_size": 3.1, "mean_absolute_difference_in_changes_between_members_as_percent_of_their_mean_size": 10.5}, "PBEsol against r²SCAN+rVV10": {"on_each_member's_sign": {"agree": 5, "disagree": 0}, "on_each_pair's_order": {"agree": 9, "disagree": 0, "too_close_to_tell": 1}, "mean_difference": -24.7, "mean_absolute_difference_as_percent_of_the_mean_size": 5.3, "mean_absolute_difference_in_changes_between_members_as_percent_of_their_mean_size": 4.7}, "LDA against r²SCAN+rVV10": {"on_each_member's_sign": {"agree": 5, "disagree": 0}, "on_each_pair's_order": {"agree": 9, "disagree": 0, "too_close_to_tell": 1}, "mean_difference": -0.36, "mean_absolute_difference_as_percent_of_the_mean_size": 0.4, "mean_absolute_difference_in_changes_between_members_as_percent_of_their_mean_size": 3.7}, "HSE06 against r²SCAN+rVV10": {"on_each_member's_sign": {"agree": 5, "disagree": 0}, "on_each_pair's_order": {"agree": 9, "disagree": 0, "too_close_to_tell": 1}, "mean_difference": -6.72, "mean_absolute_difference_as_percent_of_the_mean_size": 1.7, "mean_absolute_difference_in_changes_between_members_as_percent_of_their_mean_size": 10.7}}}, {"quantity": "the barrier on the lowest free path found, in meV per formula unit", "methods_and_checks": ["DFT, from structures that the learned potential PET-MAD proposed. Each semilocal functional has its own relaxations, and any other method is a single point on those of r²SCAN+rVV10. A film is a bulk cell, strained from its own composition's stress-free wurtzite phase. A barrier is its top over the starting state, so it leaves out the larger climb from any lower structure on the way. On a free path the rows of atoms needn't reverse in step, so its barrier depends on the cell's size. The main method is r²SCAN+rVV10. The other methods have only the saddle that is highest in the main one. Barriers have no measured values. The nearest checks against measurements follow, for r²SCAN+rVV10. The steepest slope of a uniform reversal's energy against its polarisation, in stress-free cells, against alloy films' coercive fields: 4.0 times as large on 9 values (mark 50%). This missed our marks. In clamped AlScN it's 6 times. Films switch by nuclei and moving walls. That slope's relative changes, against those of coercive fields: the changes are 39% off; 12 of 14 go the right way. This met our marks."], "members": [{"member": "Sc", "r²SCAN+rVV10": 93.1, "r²SCAN": 87.2, "PBEsol": 86.6, "LDA": 92.4, "HSE06": 84.1}, {"member": "Y", "r²SCAN+rVV10": 54.0, "r²SCAN": 45.6, "PBEsol": 50.3, "LDA": 57.0, "HSE06": 41.1}, {"member": "Gd", "note": "Its own record lists a doubt. On the free path HSE06 has only a point at the r²SCAN+rVV10 top, and is much lower there. Its own top may lie elsewhere on that path and be higher.", "r²SCAN+rVV10": 50.1, "r²SCAN": 41.1, "PBEsol": 46.3, "LDA": 53.5, "HSE06": 34.5}, {"member": "La", "note": "No value, for a reason that its own record gives."}, {"member": "Lu", "r²SCAN+rVV10": 77.0, "r²SCAN": 70.4, "PBEsol": 72.1, "LDA": 78.7, "HSE06": 63.0}, {"member": "In", "r²SCAN+rVV10": 120.2, "r²SCAN": 110.2, "PBEsol": 111.2, "LDA": 120.7, "HSE06": 106.2}], "agreement": {"margin": 2.0, "all methods": {"on_each_member's_sign": {"agree": 5, "disagree": 0}, "on_each_pair's_order": {"agree": 10, "disagree": 0}}, "r²SCAN against r²SCAN+rVV10": {"on_each_member's_sign": {"agree": 5, "disagree": 0}, "on_each_pair's_order": {"agree": 10, "disagree": 0}, "mean_difference": -7.98, "mean_absolute_difference_as_percent_of_the_mean_size": 10.1, "mean_absolute_difference_in_changes_between_members_as_percent_of_their_mean_size": 5.9}, "PBEsol against r²SCAN+rVV10": {"on_each_member's_sign": {"agree": 5, "disagree": 0}, "on_each_pair's_order": {"agree": 10, "disagree": 0}, "mean_difference": -5.58, "mean_absolute_difference_as_percent_of_the_mean_size": 7.1, "mean_absolute_difference_in_changes_between_members_as_percent_of_their_mean_size": 7.4}, "LDA against r²SCAN+rVV10": {"on_each_member's_sign": {"agree": 5, "disagree": 0}, "on_each_pair's_order": {"agree": 10, "disagree": 0}, "mean_difference": 1.58, "mean_absolute_difference_as_percent_of_the_mean_size": 2.4, "mean_absolute_difference_in_changes_between_members_as_percent_of_their_mean_size": 6.0}, "HSE06 against r²SCAN+rVV10": {"on_each_member's_sign": {"agree": 5, "disagree": 0}, "on_each_pair's_order": {"agree": 10, "disagree": 0}, "mean_difference": -13.1, "mean_absolute_difference_as_percent_of_the_mean_size": 16.6, "mean_absolute_difference_in_changes_between_members_as_percent_of_their_mean_size": 8.0}}}, {"quantity": "the polarisation that reverses by the layered hexagonal structure, in μC/cm²", "methods_and_checks": ["DFT, from structures that the learned potential PET-MAD proposed. Each semilocal functional has its own relaxations, and any other method is a single point on those of r²SCAN+rVV10. A film is a bulk cell, strained from its own composition's stress-free wurtzite phase. The nearest checks against measurements follow, for r²SCAN+rVV10. The polarisation, against the remanent one of AlScN, AlBN, AlYN, AlGdN, GaScN and ZnMgO films: 7% off on 15 values (mark 10%); the changes are 37% off; 6 of 6 go the right way. This met our marks."], "members": [{"member": "Sc", "r²SCAN+rVV10": 126.7, "r²SCAN": 126.4, "PBEsol": 126.9, "LDA": 129.2}, {"member": "Y", "r²SCAN+rVV10": 116.9, "r²SCAN": 116.5, "PBEsol": 116.9, "LDA": 119.2}, {"member": "Gd", "r²SCAN+rVV10": 117.7, "r²SCAN": 117.0, "PBEsol": 117.4, "LDA": 119.9}, {"member": "La", "note": "No value, as the reversed state had 1 of its 24 columns turn back."}, {"member": "Lu", "r²SCAN+rVV10": 121.5, "r²SCAN": 121.1, "PBEsol": 121.6, "LDA": 124.1}, {"member": "In", "r²SCAN+rVV10": 132.6, "r²SCAN": 131.7, "PBEsol": 132.4, "LDA": 135.3}], "agreement": {"margin": 0.3, "all methods": {"on_each_member's_sign": {"agree": 5, "disagree": 0}, "on_each_pair's_order": {"agree": 10, "disagree": 0}}, "r²SCAN against r²SCAN+rVV10": {"on_each_member's_sign": {"agree": 5, "disagree": 0}, "on_each_pair's_order": {"agree": 10, "disagree": 0}, "mean_difference": -0.54, "mean_absolute_difference_as_percent_of_the_mean_size": 0.4, "mean_absolute_difference_in_changes_between_members_as_percent_of_their_mean_size": 3.7}, "PBEsol against r²SCAN+rVV10": {"on_each_member's_sign": {"agree": 5, "disagree": 0}, "on_each_pair's_order": {"agree": 10, "disagree": 0}, "mean_difference": -0.04, "mean_absolute_difference_as_percent_of_the_mean_size": 0.1, "mean_absolute_difference_in_changes_between_members_as_percent_of_their_mean_size": 3.2}, "LDA against r²SCAN+rVV10": {"on_each_member's_sign": {"agree": 5, "disagree": 0}, "on_each_pair's_order": {"agree": 10, "disagree": 0}, "mean_difference": 2.46, "mean_absolute_difference_as_percent_of_the_mean_size": 2.0, "mean_absolute_difference_in_changes_between_members_as_percent_of_their_mean_size": 3.2}}}]}